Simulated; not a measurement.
{"formula": "AgGaSiO4", "space_group": "I-4", "property": "Seebeck coefficient against doping and temperature", "of": {"carriers": "holes"}, "method": {"name": "Boltzmann equation at a constant relaxation time, on HSE06's bands with spin–orbit coupling, as our own script fitted them to its levels and r²SCAN's", "program": "The DFT code and BoltzTraP2 26.3.1", "known_error": "In our only tests with gaps over 1 eV in r²SCAN, on three oxides and TiCoSb, whose gaps reach 2.2 eV, it fell short of all 14 measured coefficients, typically by a third."}, "notes": ["BoltzTraP2 interpolated the bands from 185 k-points that symmetry leaves distinct, and misses further points near the edges by about 1 meV.", "Each mass is that of one parabolic band with as many holes and the same conductivity or Seebeck coefficient.", "The values without an axis are for grains of all orientations side by side.", "While one sign of carrier conducts, the coefficient depends on how the relaxation time changes with energy, and not on its length. The second set of values has scattering in proportion to the density of states, which in doped crystals missed measurements by more, nearly always falling short, and sometimes had the wrong sign.", "Doping only moves the Fermi level in the static crystal's bands, which is crude at 10²¹ per cm³. Phonon drag and polarons are left out, and whether the crystal can be so doped or so heated isn't calculated.", "The remaining notes are on the crystal's structure and ground state.", "r²SCAN puts Cu's and Ag's filled d levels too high, so such a compound's gap is typically 0.8 to 1.5 eV too narrow, and can close."], "caution": "Some of these results are doubtful; see the notes after them.", "values": {"net_doping_per_cm3": [1e+18, 1e+19, 1e+20, 1e+21], "seebeck_coefficient_microvolt_per_K": {"300 K": [767, 569, 372, 187], "600 K": [829, 631, 433, 234], "900 K": [848, 649, 451, 250]}, "seebeck_coefficient_with_scattering_by_density_of_states_microvolt_per_K": {"300 K": [686, 488, 294, 125], "600 K": [795, 596, 399, 209], "900 K": [842, 644, 446, 251]}, "seebeck_coefficient_by_axis_microvolt_per_K": {"a": {"300 K": [762, 564, 367, 182], "600 K": [824, 626, 428, 229], "900 K": [843, 644, 446, 245]}, "c": {"300 K": [789, 591, 394, 204], "600 K": [847, 648, 450, 251], "900 K": [863, 665, 466, 266]}}, "conductivity_over_relaxation_time_1e18_per_ohm_m_s": {"300 K": [0.0067, 0.067, 0.66, 6.2], "600 K": [0.0049, 0.049, 0.49, 4.7], "900 K": [0.0038, 0.038, 0.38, 3.6]}, "conductivity_over_relaxation_time_by_axis_1e18_per_ohm_m_s": {"a": {"300 K": [0.0081, 0.081, 0.8, 7.3], "600 K": [0.0057, 0.057, 0.56, 5.3], "900 K": [0.0043, 0.043, 0.43, 4.1]}, "c": {"300 K": [0.0039, 0.039, 0.39, 3.9], "600 K": [0.0034, 0.034, 0.33, 3.3], "900 K": [0.0028, 0.028, 0.28, 2.7]}}, "fermi_level_below_the_valence_band_top_eV": {"300 K": [-0.16, -0.1, -0.04, 0.03], "600 K": [-0.39, -0.27, -0.15, -0.03], "900 K": [-0.63, -0.46, -0.28, -0.09]}, "conductivity_mass_in_electron_masses": {"300 K": [4.2, 4.2, 4.2, 4.5], "600 K": [5.7, 5.7, 5.8, 6.1], "900 K": [7.4, 7.4, 7.4, 7.8]}, "seebeck_mass_in_electron_masses": {"300 K": [8.3, 8.3, 8.4, 8.6], "600 K": [6.7, 6.7, 6.7, 6.4], "900 K": [5.2, 5.2, 5.1, 4.9]}, "highest_power_factor_over_relaxation_time_1e10_W_per_m_K2_s": {"300 K": 22, "600 K": 26, "900 K": 23}, "doping_at_that_power_factor_per_cm3": {"300 K": 1e+21, "600 K": 1e+21, "900 K": 1e+21}, "seebeck_coefficient_at_that_power_factor_microvolt_per_K": {"300 K": 187, "600 K": 234, "900 K": 250}, "gap_of_these_bands_eV": 3.52}, "structure": {"cell": {"a": 5.064, "c": 7.623}, "sites": [["Ag", "2a", 0, 0, 0], ["Ga", "2b", 0, 0, 0.5], ["Si", "2c", 0, 0.5, 0.25], ["O", "8g", 0.1366, 0.2705, 0.369]], "relaxed_in": "r²SCAN", "starting_structure": "a calculated one from the Alexandria database"}, "ground_state": {"method": "r²SCAN", "program": "dft", "energy_above_hull_meV_per_atom": 48, "magnetic_order": "none"}, "notes_on_the_results": {"notes": ["The bands are r²SCAN's, corrected by a fit to HSE06's own levels at 61 k-points. Near the edges the fit misses a point that is left out of it by about 1 meV, on average.", "The bands have a gap of 3.52 eV, against a gap of 2.20 eV in r²SCAN with spin–orbit coupling.", "Within 0.3 eV of their top, the valence bands have maxima at a point near k = (0.15, 0.68, 0.01) (4 valleys, in one spin–orbit branch) and at the zone-boundary point k = (0.5, 0, 0.5) (2 valleys, in one spin–orbit branch, 0.05 eV lower). Here k is in the reciprocal axes of the conventional cell. Valleys with a barrier of under 15 meV between them count as one. Where the coupling parts the spins, a valley that is named for a point may lie beside it.", "The highest power factor is sought among the dopings of 10¹⁷ to 10²¹ per cm³ that give the coefficient the carriers' own sign, and leave the Fermi level within 0.5 eV of the gap. At 300, 600 and 900 K it is still rising at one of those limits."]}, "run_times": {"this_property": ["r²SCAN+SOC single point with band energies, 3 runs (7 atoms, 5×5×5 k-mesh): from 6 s (bands at 67 k-points) to 17 s (bands at 108 k-points) on 16 vCPUs, summing to 30 s.", "r²SCAN+SOC single point with band energies, 2 runs (7 atoms, 5×5×5 k-mesh): 22 s (bands at 14 k-points) and 24 s (bands at 21 k-points) on 4 vCPUs (Intel Xeon).", "Gaussian-process model of a hybrid's correction to the bands, 3 runs: 2 to 3 s each on 4 vCPUs (AMD EPYC), summing to 7 s.", "HSE06+SOC single point with band energies, 2 runs (7 atoms, 4×4×4 k-mesh, light settings): 44 s (bands at 20 k-points) and 90 s (bands at 27 k-points) on 16 vCPUs (Intel Xeon).", "BoltzTraP2, band interpolation and Boltzmann transport (7 atoms, 10 bands, 185 irreducible k-points): 9 s on 4 vCPUs (AMD EPYC).", "BoltzTraP2, band interpolation and search for valleys (7 atoms, 10 bands, 185 irreducible k-points): 5 s on 4 vCPUs (AMD EPYC).", "Together these used 48 vCPU-minutes."]}}